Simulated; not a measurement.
{"material": "Mo(110) on HfO₂(100) (polar orthorhombic hafnia structure)", "family": "metal films on oxides and halides", "design": {"metal": "Mo(110)", "substrate": "o-HfO2(100)"}, "interface": "Mo(110) on HfO₂(100) (polar orthorhombic hafnia structure)", "metal_structure": "bcc", "model": "A clean film on a clean face, at 0 K. It is strained to a common cell with at least six of its atoms to a layer, and never to a smaller one or a multiple of that, even where the two lattices match, so it usually meets the face at many different sites. The work of adhesion is the work to part them, or twice the metal's surface energy if that is less. The contact angle follows from it by the Young–Dupré equation.", "method": "r²SCAN+rVV10 with PAW at 450 eV, in the DFT code. The learned potential PET-MAD searched for the face's reconstruction and the film's placing, and DFT relaxed the lowest that it found, with the ceramic's lower half held and the film's outer layers rigid. There is no dipole correction. Each material's crystal and surface energy, and an insulator's band edges, were calculated once beforehand, and aren't among this design's timed runs.", "check_against_measurements": {"summary": "The work of adhesion was compared with published wetting, mostly read at second hand (Harding 1970, Ogino 1973, Li 1992, Gladkikh 2015, and others). Nearly all is of liquid drops, whose works were divided by 0.78, the median ratio of the liquids' measured tensions to the calculated surface energies. On 46 pairs, changes were 0.73 J/m² off, against 0.84 for predicting none, but changes of substrate alone were no better than predicting none, and Fe, Co and Ni on silica came out about 1 J/m² too low. So the least change is supported only for a change of metal. A single contact angle, fitted to all pairs, does better, at 0.60. Pairs that reacted in the laboratory were left out, though some are allowed here, such as Ti on MgO. The angle was not scored, and the height and the barrier are unchecked. Three pairs that were found later, on Y₂O₃ and BaTiO₃, were missed by 0.4 to 0.6 J/m², and leave those figures nearly as they are. Only 16 of the listed crystals were compared, so the rest are unchecked, as are films of Sb, Bi and compounds.", "properties": {"work of adhesion": {"bar": "missed, with an error in a change of 0.73 J/m² where at most 0.45 was allowed, and 73% of signs right where 80% were needed", "least_change_taken_as_resolved": "0.8 J/m²"}}, "failed": {"a work of adhesion's change between two substrates": "an error in a change of 0.68 J/m², against a bar of 0.45 and 0.60 for predicting no change"}}, "work_of_adhesion_J_per_m2": 2.14, "work_to_part_J_per_m2": 2.14, "work_to_part_before_sides_relax_J_per_m2": 2.85, "work_to_part_by_PET_MAD_J_per_m2": 1.58, "given_back_as_sides_relax_J_per_m2": {"film": 0.21, "ceramic": 0.51}, "contact_angle_degrees": 112, "metal_surface_energy_J_per_m2": 3.37, "ceramic_surface_energy_mean_of_both_faces_J_per_m2": 1.98, "first_layer_above_highest_ceramic_atom_angstrom": 1.5, "first_layer_to_nearest_ceramic_atom": {"Mo–O": {"least_angstrom": 2.11, "mean_angstrom": 2.22, "film_atoms": 11, "film_atoms_near_the_least": 11, "near_means_within_angstrom": 0.35}, "Mo–Hf": {"least_angstrom": 2.91, "mean_angstrom": 3.07, "film_atoms": 11, "film_atoms_near_the_least": 10, "near_means_within_angstrom": 0.35}}, "in_the_top_angstrom_of_a_cell_of_the_bare_face": "2 O and 1 Hf", "area_angstrom2": 75.9, "film_principal_strains": [0.021, -0.0322], "angle_as_laid_between_film_shortest_in_plane_bond_and_face_shortest_repeat_degrees": 9.5, "k_mesh": [5, 2, 1], "electron_barrier_with_HSE06_edges_eV": 1.75, "ceramic_HSE06_gap_on_its_mesh_eV": 6.14, "barrier_range_over_the_middle_atoms_eV": 0.31, "barrier_definition": "The bulk's HSE06 conduction edge, lined up on the electrostatic potential at the slab's middle atoms, less the slab's r²SCAN+rVV10 Fermi level. The range is the span of those atoms' line-ups. That span is between single sites of a thin, relaxed slab, and isn't the mean's error. In 173 test designs the innermost atoms alone moved the mean by at most about 0.25 eV.", "bulk_HSE06_and_r2SCAN_edges_seconds_on_16_CPUs": 103, "crystals": ["HfO₂ is indexed in Pca21, with a = 5.230 Å, b = 5.018 Å, c = 5.045 Å, as DFT relaxed it. It started from the Materials Project's entry mp-685097, which PET-MAD relaxed first."], "structure_relaxed_by_PET_MAD": {"cell_angstrom": [[0.0, 5.045, 0.0], [-15.054, 0.0, 0.0], [0.0, 0.0, 29.301]], "elements": ["O", "O", "O", "O", "O", "O", "Hf", "Hf", "Hf", "Hf", "Hf", "Hf", "O", "O", "O", "O", "O", "O", "O", "O", "O", "O", "O", "O", "Hf", "Hf", "Hf", "Hf", "Hf", "Hf", "O", "O", "O", "O", "O", "O", "O", "O", "O", "O", "O", "O", "Hf", "Hf", "Hf", "Hf", "Hf", "Hf", "O", "O", "O", "O", "O", "O", "O", "O", "O", "O", "O", "O", "Hf", "Hf", "Hf", "Hf", "Hf", "Hf", "O", "O", "O", "O", "O", "O", "Mo", "Mo", "Mo", "Mo", "Mo", "Mo", "Mo", "Mo", "Mo", "Mo", "Mo", "Mo", "Mo", "Mo", "Mo", "Mo", "Mo", "Mo", "Mo", "Mo", "Mo", "Mo", "Mo", "Mo", "Mo", "Mo", "Mo", "Mo", "Mo", "Mo", "Mo", "Mo", "Mo", "Mo", "Mo", "Mo", "Mo", "Mo", "Mo", "Mo", "Mo", "Mo", "Mo", "Mo"], "positions_angstrom": [[-4.989, 1.264, 5.5], [-15.025, 1.264, 5.5], [-10.007, 1.264, 5.5], [-7.564, 3.974, 5.725], [-2.546, 3.974, 5.725], [-12.582, 3.974, 5.725], [-8.83, 2.541, 6.446], [-3.812, 2.541, 6.446], [-13.848, 2.541, 6.446], [-6.225, 0.1, 6.627], [-1.207, 0.1, 6.627], [-11.243, 0.1, 6.627], [-7.291, 1.667, 7.285], [-2.273, 1.667, 7.285], [-12.309, 1.667, 7.285], [-9.915, 3.818, 7.59], [-4.897, 3.818, 7.59], [-14.933, 3.818, 7.59], [-9.905, 1.307, 8.073], [-4.887, 1.307, 8.073], [-14.923, 1.307, 8.073], [-7.247, 4.288, 8.456], [-2.229, 4.288, 8.456], [-12.265, 4.288, 8.456], [-6.222, 2.564, 9.026], [-1.204, 2.564, 9.026], [-11.24, 2.564, 9.026], [-8.882, 0.035, 9.335], [-3.864, 0.035, 9.335], [-13.9, 0.035, 9.335], [-7.889, 1.83, 9.875], [-2.871, 1.83, 9.875], [-12.907, 1.83, 9.875], [-5.222, 3.781, 10.414], [-0.204, 3.781, 10.414], [-10.24, 3.781, 10.414], [-5.222, 1.258, 10.576], [-0.204, 1.258, 10.576], [-10.24, 1.258, 10.576], [-7.89, 4.333, 11.13], [-2.841, 4.316, 11.128], [-12.899, 4.328, 11.14], [-8.884, 2.531, 11.608], [-3.877, 2.545, 11.614], [-13.888, 2.534, 11.615], [-6.219, 0.045, 11.931], [-1.166, 0.006, 11.944], [-11.206, 0.018, 11.937], [-7.252, 1.791, 12.566], [-2.262, 1.724, 12.62], [-12.262, 1.759, 12.586], [-9.886, 3.78, 12.979], [-4.885, 3.836, 12.917], [-14.886, 3.781, 13.001], [-9.875, 1.264, 13.267], [-4.897, 1.321, 13.298], [-14.907, 1.271, 13.289], [-7.191, 4.32, 13.771], [-2.173, 4.244, 13.758], [-12.145, 4.305, 13.777], [-6.268, 2.592, 14.295], [-1.195, 2.543, 14.266], [-11.198, 2.54, 14.304], [-8.899, -0.029, 14.525], [-3.848, 0.017, 14.459], [-13.794, 0.053, 14.52], [-7.777, 1.574, 15.284], [-2.712, 1.499, 15.355], [-12.871, 1.793, 15.207], [-4.735, 3.512, 15.387], [-15.026, 3.836, 15.628], [-9.602, 3.344, 15.574], [-9.387, 6.563, 16.945], [-8.098, 4.056, 17.239], [-6.695, 6.729, 17.138], [-12.099, 6.031, 17.064], [-10.841, 3.862, 17.204], [-14.987, 5.501, 17.213], [-13.507, 3.192, 17.067], [-17.614, 5.222, 17.229], [-16.209, 7.886, 17.184], [-20.486, 4.534, 17.148], [-19.013, 7.372, 16.989], [-8.758, 7.821, 19.329], [-7.413, 5.531, 19.322], [-6.01, 3.207, 19.319], [-11.479, 7.38, 19.291], [-10.134, 5.104, 19.321], [-14.204, 6.914, 19.311], [-12.87, 4.632, 19.301], [-16.994, 6.446, 19.366], [-15.59, 4.142, 19.352], [-19.709, 5.978, 19.298], [-18.357, 3.682, 19.284], [-9.443, 6.447, 21.578], [-8.074, 4.154, 21.578], [-6.706, 6.905, 21.578], [-12.18, 5.988, 21.578], [-10.811, 3.695, 21.578], [-14.917, 5.53, 21.578], [-13.548, 3.236, 21.578], [-17.654, 5.071, 21.578], [-16.285, 7.823, 21.578], [-20.391, 4.612, 21.578], [-19.022, 7.364, 21.578], [-8.758, 7.823, 23.801], [-7.39, 5.53, 23.801], [-6.021, 3.236, 23.801], [-11.496, 7.364, 23.801], [-10.127, 5.071, 23.801], [-14.232, 6.905, 23.801], [-12.864, 4.612, 23.801], [-16.97, 6.447, 23.801], [-15.601, 4.154, 23.801], [-19.707, 5.988, 23.801], [-18.338, 3.695, 23.801]]}, "structure_relaxed_by_DFT": {"cell_angstrom": [[0.0, 5.045, 0.0], [-15.054, 0.0, 0.0], [0.0, 0.0, 29.301]], "elements": ["O", "O", "O", "O", "O", "O", "Hf", "Hf", "Hf", "Hf", "Hf", "Hf", "O", "O", "O", "O", "O", "O", "O", "O", "O", "O", "O", "O", "Hf", "Hf", "Hf", "Hf", "Hf", "Hf", "O", "O", "O", "O", "O", "O", "O", "O", "O", "O", "O", "O", "Hf", "Hf", "Hf", "Hf", "Hf", "Hf", "O", "O", "O", "O", "O", "O", "O", "O", "O", "O", "O", "O", "Hf", "Hf", "Hf", "Hf", "Hf", "Hf", "O", "O", "O", "O", "O", "O", "Mo", "Mo", "Mo", "Mo", "Mo", "Mo", "Mo", "Mo", "Mo", "Mo", "Mo", "Mo", "Mo", "Mo", "Mo", "Mo", "Mo", "Mo", "Mo", "Mo", "Mo", "Mo", "Mo", "Mo", "Mo", "Mo", "Mo", "Mo", "Mo", "Mo", "Mo", "Mo", "Mo", "Mo", "Mo", "Mo", "Mo", "Mo", "Mo", "Mo", "Mo", "Mo", "Mo", "Mo"], "positions_angstrom": [[-4.989, 1.264, 5.5], [-15.025, 1.264, 5.5], [-10.007, 1.264, 5.5], [-7.564, 3.974, 5.725], [-2.546, 3.974, 5.725], [-12.582, 3.974, 5.725], [-8.83, 2.541, 6.446], [-3.812, 2.541, 6.446], [-13.848, 2.541, 6.446], [-6.225, 0.1, 6.627], [-1.207, 0.1, 6.627], [-11.243, 0.1, 6.627], [-7.291, 1.667, 7.285], [-2.273, 1.667, 7.285], [-12.309, 1.667, 7.285], [-9.915, 3.818, 7.59], [-4.897, 3.818, 7.59], [-14.933, 3.818, 7.59], [-9.905, 1.307, 8.073], [-4.887, 1.307, 8.073], [-14.923, 1.307, 8.073], [-7.247, 4.288, 8.456], [-2.229, 4.288, 8.456], [-12.265, 4.288, 8.456], [-6.222, 2.564, 9.026], [-1.204, 2.564, 9.026], [-11.24, 2.564, 9.026], [-8.882, 0.035, 9.335], [-3.864, 0.035, 9.335], [-13.9, 0.035, 9.335], [-7.889, 1.83, 9.875], [-2.871, 1.83, 9.875], [-12.907, 1.83, 9.875], [-5.222, 3.781, 10.414], [-0.204, 3.781, 10.414], [-10.24, 3.781, 10.414], [-5.222, 1.258, 10.576], [-0.204, 1.258, 10.576], [-10.24, 1.258, 10.576], [-7.895, 4.34, 11.104], [-2.848, 4.329, 11.097], [-12.899, 4.338, 11.112], [-8.897, 2.532, 11.638], [-3.877, 2.536, 11.641], [-13.9, 2.537, 11.649], [-6.224, 0.04, 11.947], [-1.18, 0.014, 11.972], [-11.22, 0.027, 11.968], [-7.262, 1.789, 12.542], [-2.258, 1.734, 12.585], [-12.27, 1.768, 12.572], [-9.868, 3.807, 12.969], [-4.872, 3.837, 12.891], [-14.863, 3.81, 12.98], [-9.888, 1.288, 13.268], [-4.904, 1.32, 13.263], [-14.932, 1.295, 13.299], [-7.168, 4.318, 13.744], [-2.167, 4.247, 13.717], [-12.146, 4.307, 13.749], [-6.242, 2.592, 14.303], [-1.198, 2.572, 14.321], [-11.17, 2.581, 14.343], [-8.851, 0.005, 14.508], [-3.84, 0.024, 14.436], [-13.79, 0.082, 14.503], [-7.773, 1.596, 15.234], [-2.736, 1.498, 15.25], [-12.859, 1.796, 15.165], [-4.705, 3.507, 15.339], [-15.017, 3.852, 15.598], [-9.558, 3.37, 15.553], [-9.354, 6.597, 16.949], [-8.088, 4.081, 17.204], [-6.646, 6.731, 17.086], [-12.089, 6.07, 17.043], [-10.85, 3.875, 17.147], [-14.919, 5.528, 17.192], [-13.474, 3.236, 17.018], [-17.591, 5.22, 17.17], [-16.189, 7.943, 17.212], [-20.441, 4.541, 17.089], [-18.947, 7.399, 16.948], [-8.727, 7.837, 19.315], [-7.37, 5.557, 19.291], [-5.975, 3.235, 19.278], [-11.453, 7.405, 19.259], [-10.103, 5.11, 19.293], [-14.17, 6.955, 19.301], [-12.848, 4.658, 19.289], [-16.955, 6.48, 19.335], [-15.57, 4.188, 19.332], [-19.663, 6.006, 19.262], [-18.324, 3.715, 19.272], [-9.412, 6.477, 21.528], [-8.043, 4.184, 21.528], [-6.675, 6.936, 21.528], [-12.149, 6.018, 21.528], [-10.78, 3.725, 21.528], [-14.886, 5.56, 21.528], [-13.517, 3.267, 21.528], [-17.623, 5.101, 21.528], [-16.254, 7.853, 21.528], [-20.36, 4.643, 21.528], [-18.991, 7.394, 21.528], [-8.727, 7.853, 23.75], [-7.359, 5.56, 23.75], [-5.99, 3.267, 23.75], [-11.464, 7.394, 23.75], [-10.096, 5.101, 23.75], [-14.201, 6.936, 23.75], [-12.833, 4.643, 23.75], [-16.938, 6.477, 23.75], [-15.57, 4.184, 23.75], [-19.676, 6.018, 23.75], [-18.307, 3.725, 23.75]]}, "run_times": ["search of a film's placings with PET-MAD (116 atoms): 87 s on 16 vCPUs (AMD EPYC).", "r²SCAN+rVV10 relaxation of a slab, 5 runs (44 to 116 atoms): 41 to 641 s each on 16 vCPUs (AMD EPYC).", "r²SCAN+rVV10 levels of a slab (116 atoms): 95 s on 16 vCPUs (AMD EPYC)."]}